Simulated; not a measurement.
{"formula": "AgBi2RhO6", "space_group": "R3", "property": "lattice thermal conductivity", "of": {"temperature_K": 600}, "method": {"name": "the phonons' Boltzmann equation with three-phonon, four-phonon and isotope scattering, and wave-like tunnelling between branches, on forces from r²SCAN", "program": "The DFT code, phono3py 4.13 and FourPhonon 1.3, with our own scripts for the force constants", "known_error": "In our tests near 300 K, some in PBEsol, crystals that were too anharmonic for this method or had imaginary modes came out at 0.3 to 4 times the measured value."}, "notes": ["The crystal is taken as perfectly ordered, and any mixing of its elements on one kind of site, as in a solid solution, would usually lower the conductivity, and greatly if their masses differ widely.", "An element's sites are numbered in the order in which the structure lists them.", "Wavevectors q are in the reciprocal axes of the conventional cell.", "The vibrations are calculated without spin–orbit coupling, which can shift them with such heavy atoms.", "The remaining notes are on the crystal's structure and ground state.", "r²SCAN puts Cu's and Ag's filled d levels too high, so such a compound's gap is typically 0.8 to 1.5 eV too narrow, and can close."], "caution": "Some of these results are doubtful; see the notes after them.", "values": {"conductivity_W_per_m_K": null}, "structure": {"cell": {"a": 5.596, "c": 15.588}, "sites": [["Ag", "3a", 0, 0, 0], ["Bi", "3a", 0, 0, 0.2132], ["Bi", "3a", 0, 0, 0.7342], ["Rh", "3a", 0, 0, 0.5323], ["O", "9b", 0.0389, 0.3452, 0.1304], ["O", "9b", 0.0615, 0.6874, 0.2769]], "relaxed_in": "r²SCAN", "starting_structure": "a calculated one from the Alexandria database"}, "ground_state": {"method": "r²SCAN", "program": "dft", "energy_above_hull_meV_per_atom": 61, "magnetic_order": "none"}, "notes_on_the_results": {"notes": ["The conductivity isn't settled, since at 600 K the calculated widths of its phonons are on average 11.0% of their frequencies, and we trust this perturbation theory only up to 8%. The fitted force constants give no imaginary phonon.", "The solution itself came to 0.90 W/(m K), as a mean over directions. That and the figures below may be far off, and count as no values. In our tests, crystals that were too anharmonic mostly came out at 0.4 to 0.9 times their measured conductivities, but CuI at 4 times. The force constants were fitted to the forces in 142 randomly displaced supercells, without the long-range forces of Born charges, which couldn't be calculated.", "By direction, the solution came to 0.95 W/(m K) in the plane of a and b, and 0.81 along c.", "The heat capacity is 2.80 MJ/(m³ K). In displacements as large as classical thermal motion's, the cubic forces are 24% of the harmonic ones. The strongest bonds set that figure, which says little of a loosely held atom. Over all the modes, most of which carry little heat, the phonons' widths are on average 11.0% of their frequencies. Four-phonon collisions make 19% of the scattering of those that carry the heat.", "Half of the heat is carried by phonons below 39 cm⁻¹, and nine tenths below 230, in a spectrum that reaches 555 and whose widest gap runs from 307 to 349. Half is carried by free paths of over 3.4 nm, in modes that hold 1.0% of the heat capacity. Half is carried by phonons that are faster than 1.8 km/s, and half by those that live longer than 1.6 ps. These medians follow whichever modes still carry the heat, so more scattering can raise them.", "By frequency, in steps of 50 cm⁻¹ from zero, the shares of the heat are 56, 23, 9, 2, 1, 2, 0, 2 and 2%, with 3% above 450. By branch, counted from the lowest at each wavevector, the first 6 carry 18, 35, 12, 7, 5 and 2%, and the other 24 together 21%.", "These are the 8 modes with the largest shares of the heat on this mesh of 1,089 wavevectors, each with its number of equivalent wavevectors, its frequency, speed and lifetime, and their joint share: branch 2 at q = (1/11, 0, 0), ×6, 13 cm⁻¹, 2.1 km/s, 23 ps, 6.2%; branch 1 at q = (1/11, 0, 0), ×6, 11 cm⁻¹, 1.8 km/s, 25 ps, 4.8%; branch 2 at q = (0, 1/11, 1/3), ×6, 19 cm⁻¹, 2.0 km/s, 14 ps, 3.3%; branch 2 at q = (1/11, 1/11, 0), ×6, 23 cm⁻¹, 2.1 km/s, 10 ps, 2.2%; branch 3 at q = (1/11, 0, 0), ×6, 28 cm⁻¹, 4.3 km/s, 1.7 ps, 1.9%; branch 2 at q = (1/11, 0, 1/3), ×6, 19 cm⁻¹, 2.0 km/s, 7.5 ps, 1.8%; branch 2 at q = (0, 0, 1/3), ×2, 14 cm⁻¹, 1.9 km/s, 17 ps, 1.7%; branch 1 at q = (0, 0, 1/3), ×2, 13 cm⁻¹, 1.9 km/s, 17 ps, 1.7%. The modes nearest Γ also stand for the longer waves that the mesh misses, so their shares, and those of the lowest frequencies, depend on the mesh. The four-phonon rates are sampled at random, so the lifetime and share of a mode that is scattered mostly that way can be far off.", "It would be 14% higher without four-phonon scattering, the same with one isotope of each element, and the same by relaxation times. Tunnelling between modes gives 50% of it, or 0.45 W/(m K), which is left out of the shares of the heat above. Our own correction for the longest sound waves, which phono3py's mesh samples poorly, gives 6% of the conductivity. In grains of 100 nm, whose walls scatter every phonon, it is 0.85 W/(m K), or 94% as much. That includes 0.45 W/(m K) of tunnelling, which was calculated again with the walls' scattering added to the modes' widths. Of the heat in those grains, tunnelling aside, half is carried below 47 cm⁻¹ and nine tenths below 256, and the lowest three branches carry 62%. With tunnelling, the conductivity within such a grain is 0.90 W/(m K) along a, 0.90 along b and 0.77 along c. Tunnelling isn't calculated again for the mean values without four-phonon scattering and with one isotope of each element, but is held at 0.45 W/(m K).", "By the fitted force constants, the lowest optical mode at Γ is 53 cm⁻¹, moving the atoms mostly along c, with 72% of its kinetic energy on Ag and 12% on Bi (12% on Bi2); and the lowest mode of the waves that double the cell, at q = (0, 1/2, 1), is 30 cm⁻¹, with 48% of its kinetic energy on Ag, 39% on Bi (33% on Bi1) and 12% on O. Under 40 cm⁻¹ the fit can be off by tens of cm⁻¹, and can hide a weak instability. A mode can be low because its atoms are heavy, so these shares needn't show which atom is held most loosely.", "At 600 K its phonons are strongly damped. Heat then also shifts their frequencies, which is left out, and can change the value by a third or more.", "A separate calculation of its harmonic spectrum, by frozen waves, found no imaginary mode at its own wavevectors."]}, "run_times": {"this_property": ["Drawing of randomly displaced supercells: 2 s on 4 vCPUs (AMD EPYC).", "r²SCAN single point, 146 runs: from 11 s (30 atoms, 36 k-points) to 70 s (50 atoms, 80 k-points) on 16 vCPUs, summing to 61 min.", "phono3py and FourPhonon, phonon Boltzmann transport with three-phonon scattering and randomly sampled four-phonon processes, after a fit of force constants to given forces (10 atoms, 1,089 three-phonon q-points): 3.9 min on 16 vCPUs (Intel Xeon).", "Together these used 17 vCPU-hours."]}}